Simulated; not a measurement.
{"formula": "C11H9ClCuN9", "space_group": "P2_1/m", "property": "refractive index and optical absorption", "method": {"name": "r²SCAN+rVV10 by independent particles, moved to HSE06's gap, without excitons, local fields, phonons or spin–orbit coupling", "program": "dft", "known_error": "We have no test on magnets, and in our tests on 54 other crystals with direct gaps over 1.2 eV, it missed the refractive index measured below the gap by 3% on average."}, "notes": ["The onsets share the error of HSE06's gap. In our tests on 44 magnetic insulators of 3d metals, HSE06 missed the measured gap, mostly an edge of absorption, by 0.7 eV on average, and was usually too wide.", "The remaining notes are on the crystal's structure and ground state.", "Without a U, the gap in r²SCAN+rVV10 of a compound with moments on an open d shell can be several times too narrow.", "r²SCAN+rVV10 can choose the wrong magnetic order, or give one to a crystal that really has none."], "caution": "Some of these results are doubtful; see the notes after them.", "values": {"refractive_index_at_long_wavelengths": 3.12, "electronic_permittivity": 9.72, "refractive_index_at_589_nm": 2.07, "refractive_index_at_589_nm_by_polarisation": {"at 32° from a": 1.52, "at 29° from c": 2.27, "along b": 2.32}, "birefringence_at_long_wavelengths": 2.61, "birefringence_at_589_nm": 0.804, "abbe_number": null, "onset_of_direct_absorption_at_1_per_μm_eV": 0.42, "onset_above_band_gap_eV": 0.05, "onset_of_direct_absorption_at_10_per_μm_eV": 0.44, "direct_absorption_at_589_nm_per_μm": 2.9, "efficiency_of_an_ideal_solar_cell_0.5_μm_thick_by_direct_absorption_percent": 6.7}, "structure": {"cell": {"a": 3.765, "b": 14.744, "c": 11.267, "beta": 93.69}, "sites": [["Cu", "2e", 0.0964, 0.25, 0.2091], ["C", "2e", 0.5398, 0.25, 0.5713], ["C", "4f", -0.0388, 0.0331, 0.8056], ["C", "4f", 0.1117, 0.606, 0.1092], ["C", "4f", 0.112, 0.5938, 0.6608], ["C", "4f", 0.2148, 0.6711, 0.589], ["C", "4f", 0.3785, 0.6679, 0.4819], ["N", "2e", 0.8605, 0.25, 0.3605], ["N", "4f", 0.0974, 0.1146, 0.2497], ["N", "4f", 0.1735, 0.049, 0.1748], ["N", "4f", 0.1419, 0.0555, 0.7102], ["N", "4f", 0.2173, 0.5108, 0.636], ["H", "2e", 0.4057, 0.25, 0.6535], ["H", "4f", 0.2754, 0.581, 0.0402], ["H", "4f", 0.1345, 0.1335, 0.9332], ["H", "4f", 0.2491, 0.6621, 0.156], ["H", "4f", 0.4455, 0.6033, 0.4436], ["Cl", "2e", 0.5349, 0.25, 0.0802]], "relaxed_in": "r²SCAN+rVV10", "starting_structure": "a measured one from the Crystallography Open Database"}, "ground_state": {"method": "r²SCAN+rVV10", "program": "dft", "energy_above_hull_meV_per_atom": 352, "magnetic_order": "antiferromagnetic"}, "notes_on_the_results": {"notes": ["Every transition is moved up by 0.21 eV, which makes the least direct gap 0.42 eV, as in HSE06. The band gap in HSE06 is 0.37 eV, and without phonons nothing is absorbed between the two.", "The transition across r²SCAN+rVV10's least direct gap is weak: its Kane energy 2|p|²/m is 0.07 eV, as a mean over polarisations. The first transition at that point whose mean Kane energy is 1 eV or more lies 3.00 eV higher. But absorption is strong just above that gap, so the transition across the least direct gap doesn't describe the edge.", "Some polarisation reaches 1 per μm at 0.42 eV, and at 0.79 eV all of them do, a spread of 0.37 eV. The first polarisation lies along b and the last perpendicular to the ab plane, 90° apart.", "Up to 7 eV, the mean ε₂, smoothed by 0.1 eV, has 5 peaks, of which the lowest in energy and the most prominent are 13 at 0.5 eV, 1.4 at 1.6 eV, 5.2 at 4.2 eV and 2.2 at 6.2 eV.", "Light of 589 nm lies above the direct gap, so the index there is the real part of a complex one, which we haven't tested and which can change fast with the wavelength. The mean index doesn't rise from 656 nm to 486, where it is 1.96 and 1.80, so it has no Abbe number.", "Sunlight (AM1.5G) offers 67.3 mA/cm² above the band gap of 0.37 eV, of which a film 500 nm thick on a mirror, with no reflection at its front, absorbs 57.1. With only the radiative loss of a perfect absorber with that gap, a film's efficiency would be 6.7%. That is as uncertain as the absorption near the edge.", "The shift exceeds the gap that it corrects, so the strength of the absorption near the edge is uncertain. Where that absorption is strong, the index is uncertain too, even at long wavelengths. In a magnet one shift for all transitions is crude, and those within an ion's own shell, which colour many such crystals, are missing. Local fields would lower the index and the absorption most for light polarised perpendicular to its chains.", "The remaining notes are on the crystal's structure and ground state.", "The crystal's relaxation moved far from the starting structure.", "Its volume ends 8% smaller than in the measured structure from which it began. The calculation leaves out thermal and zero-point expansion."]}, "run_times": {"this_property": ["HSE06 single point with band energies, 3 runs (124 atoms, 4 k-points, spin-polarised): from 2.2 min to 2.7 min (both of those: bands at 9 k-points) on 32 vCPUs (AMD EPYC), summing to 7.2 min.", "PBEsol+U single point, 2 runs (124 atoms, 3 k-points, spin-polarised): 10 to 11 s each on 16 vCPUs (AMD EPYC).", "PBEsol+U search for the lowest filling of the orbitals (124 atoms, 3 k-points, spin-polarised, light settings): 45 s on 16 vCPUs (AMD EPYC).", "r²SCAN+rVV10 single point with independent-particle optics (124 atoms, 80 k-points, 40-point k-mesh for the optics, 548 bands, k·p interpolation between the k-points, spin-polarised): 9.3 min on 16 vCPUs (AMD EPYC).", "r²SCAN+rVV10 single point with independent-particle optics (124 atoms, 80 k-points, 1 k-point for the optics, 136 empty bands, spin-polarised): 10 min on 16 vCPUs (AMD EPYC).", "Together these used 9.4 vCPU-hours."]}}